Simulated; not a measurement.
{"formula": "WC", "space_group": "P-6m2", "property": "dilute substitutional solute", "of": {"solute": "Cu"}, "method": {"name": "r²SCAN supercell, relaxed in a fixed cell and corrected for its strain", "program": "dft", "known_error": "In pure non-magnetic metals, plain r²SCAN missed 22 measured heats of solution by 0.13 eV on average and up to 0.5, 32 changes of volume by 0.6 Å³ and up to 3.8, with transition metals' the worst, and 18 bindings with a vacancy by 0.07 eV and up to 0.2, and all three heats at saturation were 0.3 to 0.7 eV too high; no compound was checked."}, "notes": ["One atom of Cu took the place of one of W or C in a supercell of 64 atoms that repeats every 9.6 Å, and the atoms were relaxed in the fixed cell. Each of two unlike sites was calculated.", "No site between the atoms was calculated. Each relaxation kept its starting symmetry, so a lower form with less would have been missed. Zero-point motion and the entropy of vibrations are left out.", "The values leave out spin–orbit coupling."], "values": {"replaces": "W", "heat_of_solution_from_its_element_eV": 4.23, "chemical_potential_of_the_replaced_atom_for_that_heat_from_its_element_eV": -0.35, "heat_of_solution_at_saturation_eV": 4.23, "change_of_volume_Å3_per_solute_atom": -0.9}, "structure": {"cell": {"a": 2.912, "c": 2.836}, "sites": [["W", "1a", 0, 0, 0], ["C", "1d", "1/3", "2/3", 0.5]], "relaxed_in": "r²SCAN", "starting_structure": "a measured one from the Crystallography Open Database"}, "ground_state": {"method": "r²SCAN", "program": "dft", "energy_above_hull_meV_per_atom": 0, "magnetic_order": "none"}, "notes_on_the_results": {"notes": ["Its heat of solution on W is 4.23 eV, counted from fcc Cu (space group Fm-3m). That is for the growth of the host that favours the solute most, with a chemical potential, counted from the element at 0 K, of −0.35 eV for W, in equilibrium with elemental C. It would be 5.99 eV on C, in the growth that favours each. None of the compounds of Cu that were calculated would form first in that growth, so the heat at saturation is the same. The higher that is, the less dissolves.", "Relaxing moves the nearest atoms: 6 C by 0.10 Å outwards on average. By the cell's stress and the host's bulk modulus, each atom of Cu would shrink the crystal by 0.9 Å³, or 9% of a mean atom's volume. The Cu has next to no moment."]}, "run_times": {"this_property": ["Choice of a supercell: 3 s on 16 vCPUs (AMD EPYC).", "r²SCAN single point, 3 runs (2 atoms, 6,912 k-points): 9 to 16 s each on 4 vCPUs (Intel Xeon), summing to 40 s.", "r²SCAN single point, 4 runs (64 atoms): from 46 s (3×3×3 k-mesh, spin-polarised) to 1.9 min (6×6×6 k-mesh) on 16 vCPUs (AMD EPYC), summing to 5.2 min.", "r²SCAN relaxation in a fixed cell, 4 runs (64 atoms, 3×3×3 k-mesh): from 25 s (4 steps) to 42 s (5 steps) on 16 vCPUs (AMD EPYC), summing to 2.3 min.", "Together these used 2.1 vCPU-hours.", "Its runs, timed or not, include those on the perfect crystal, but not any shared ones behind its elements' energies and its competing phases."]}}